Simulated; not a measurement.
{"formula": "NaBr2Cl6", "space_group": "C2/c", "property": "magnetic ground state among collinear orders", "method": {"name": "r²SCAN+rVV10", "program": "dft", "known_error": "On insulators without a U in our tests, it told rightly whether a magnet has a net moment or is an antiferromagnet in 124 of 135, missed measured ordered moments by 0.4 μB on average, and gave an order to 9 of 22 that really have none. Its competing phases and elements may have used any of our builds. Put on one zero, their energies agreed within 0.13 meV per atom in nine of ten, but about one magnetic run in fifty ended in another state."}, "notes": ["The moments are spins alone, and a site's is that within a sphere whose radius is about 0.4 of its atom's shortest bond.", "A label such as Cl1 counts that element's sites, in the structure's order."], "caution": "Some of these results are doubtful; see the notes after them.", "structure": {"cell": {"a": 10.434, "b": 14.115, "c": 7.542, "beta": 99.19}, "sites": [["Na", "4e", 0, 0.0732, 0.25], ["Br", "8f", 0.218, 0.3233, 0.2292], ["Cl", "8f", 0.0884, 0.4815, 0.4753], ["Cl", "8f", 0.0822, 0.2248, 0.0494], ["Cl", "8f", 0.1441, 0.058, 0.5886]], "relaxed_in": "r²SCAN+rVV10", "starting_structure": "a calculated one from the Alexandria database"}, "values": {"magnetic_order": "antiferromagnetic", "kind_of_order_is_decided_in_this_method": true, "net_moment_μB_per_formula_unit": 0.0, "site_moments_μB": {"Br": [0.14, -0.14], "Cl1": [0.02, -0.02], "Cl2": [0.11, -0.11], "Cl3": [0.02, -0.02]}, "list_of_orders": [{"order": "the ground state's order (spins opposed in all of the Cl2–Cl2 pairs at 3.71 Å, all of the Br–Cl2 pairs at 4.22 Å and none at 6.16 Å)", "energy_meV_per_magnetic_atom": -5.8}, {"order": "spins opposed in none of the Cl2–Cl2 pairs at 3.71 Å, none of the Br–Cl2 pairs at 4.22 Å and all at 6.16 Å", "energy_meV_per_magnetic_atom": -5.6}, {"order": "spins opposed in none of the Cl2–Cl2 pairs at 3.71 Å, all of the Br–Cl2 pairs at 4.22 Å and half at 6.16 Å", "energy_meV_per_magnetic_atom": -2.9}, {"order": "parallel spins", "energy_meV_per_magnetic_atom": 0}]}, "ground_state": {"method": "r²SCAN+rVV10", "program": "dft", "energy_above_hull_meV_per_atom": 85}, "notes_on_the_results": {"notes": ["By their coarse meshes of k-points, the list's energies can be several meV off.", "Spins are parallel out to 3.26 Å, and opposed in all of the Cl2–Cl2 pairs at 3.71 Å and in none at 3.76 Å. Each spin is spread over several atoms or lies between them. The spin density's absolute value adds up to 0.91 μB per formula unit, and the moments within atomic spheres, without their signs, to 0.58. The state that counts as parallel spins has a net moment of 1.00 μB per formula unit.", "This is the lowest state found from 24 collinear starts. The list's distances and energies, per magnetic atom, are from rougher runs with fewer k-points, on the structure relaxed from parallel spins. With the two compared states relaxed and with the full k-points, this state lies 1.1 meV per magnetic atom below parallel spins. The list leaves out the starts that lost their opposed spins, or that were compared only on other k-points, and some higher states. On the structure relaxed from parallel spins, this order lies 1.0 meV per magnetic atom below them with the full k-points, and 0.9 below them with a finer mesh. The atoms that count as magnetic here are all of the Br and 1/3 of the Cl.", "In r²SCAN+rVV10, a gap as narrow as this crystal's is often half the real one, or less."]}}